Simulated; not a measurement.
{"formula": "Nb2Ir2InSb", "space_group": "I-42d", "property": "piezoelectric response", "method": {"name": "r²SCAN, from the Berry phases and stresses of strained cells, the Born charges and the vibrations at Γ, at 0 K", "program": "dft", "known_error": "In our tests of r²SCAN on three crystals like wurtzite, d₃₃ was 2 to 20% from the measured one, and a soft crystal's coefficients, or those whose electrons' and atoms' parts largely cancel, can be much further off."}, "notes": ["The coefficients are the independent ones of one domain, in Voigt's notation, with x along a and y in the plane of a and b. e is for a held strain, and d for a free crystal. Both change sign in the inverted crystal.", "The values leave out spin–orbit coupling.", "The remaining notes are on the crystal's structure and ground state.", "In an intermetallic compound, boride, carbide or silicide of a transition metal, the gap in r²SCAN can be too wide as well as too narrow."], "structure": {"cell": {"a": 6.198, "c": 12.418}, "sites": [["Nb", "8c", 0, 0, 0.2465], ["Ir", "8d", 0.2589, 0.25, 0.125], ["In", "4a", 0, 0, 0], ["Sb", "4b", 0, 0, 0.5]], "relaxed_in": "r²SCAN", "starting_structure": "a calculated one from the Open Quantum Materials Database"}, "values": {"largest_longitudinal_e_C_per_m2": 1.14, "largest_longitudinal_d_pC_per_N": 7.3, "largest_shear_d_pC_per_N": 12.9, "size_of_hydrostatic_d_pC_per_N": 0.0, "largest_longitudinal_g_mV_m_per_N": 25.6, "largest_thickness_coupling_k2_percent": 1.6, "largest_shear_thickness_coupling_k2_percent": 4.4, "largest_clamped_film_e31f_C_per_m2": 1.18, "largest_harvesting_figure_GPa": 5.0, "e_C_per_m2": {"e14": 0.97, "e36": 1.01}, "d_pC_per_N": {"d14": 12.5, "d36": 12.9}, "elastic_constants_GPa": {"C11": 278, "C12": 137, "C13": 138, "C33": 277, "C44": 77.6, "C66": 78.5}}, "ground_state": {"method": "r²SCAN", "program": "dft", "energy_above_hull_meV_per_atom": 0, "magnetic_order": "none"}, "notes_on_the_results": {"notes": ["The longitudinal e is largest in size along (x, y, z) = (0.58, 0.58, 0.58), at +1.14 C/m². Of that, +0.57 comes from the electrons with the atoms held, and +0.57 from the atoms' shifts, to which the vibration at 192 cm⁻¹ (48% Ir and 39% Nb, by kinetic energy) gives +0.54.", "A plate's most nearly longitudinal thickness vibration has a coupling k² of up to 1.6%, with the plate's normal along (x, y, z) = (0.58, 0.58, 0.58). Along it, the static permittivity with the cell held is 30.7, and the stiffness against stretching is 288 GPa. A shear thickness vibration's k² is up to 4.4%, with the normal along (x, y, z) = (0.70, 0.00, 0.71). Its motion is along (x, y, z) = (0.00, 1.00, 0.00), with an e of 0.99 C/m² in size and a stiffness at zero field of 78.1 GPa. The static permittivity along that normal is 30.6.", "In a film that its substrate holds in the plane, the transverse coefficient e₃₁,f, which is the charge on its faces for a stretch in the plane, is up to 1.18 C/m² in size, with the film's normal along (x, y, z) = (0.48, 0.48, 0.74). With that normal, e₃₁,f is −1.18 C/m² for a stretch along (x, y, z) = (0.71, −0.71, 0.00), against −0.71 for one across that. Of the −1.18, −0.58 comes from the electrons with the atoms held, and −0.60 from the atoms' shifts, to which the vibration at 200 cm⁻¹ (48% Sb and 43% Ir, by kinetic energy) gives −0.32. The harvesting figure e₃₁,f²/ε is up to 5.0 GPa, with the normal along (x, y, z) = (0.48, 0.48, 0.73), where the film's relative permittivity is 31.2.", "In size, the largest longitudinal d is 7.3 pC/N, along (x, y, z) = (0.58, 0.58, 0.58). The largest voltage coefficient g of a plate with electrodes on its faces, which is d over the free crystal's permittivity, both along its normal, is 25.6 mV m/N, along (x, y, z) = (0.58, 0.58, 0.58). The largest shear coefficient of any cut is 12.9 pC/N in size, with the field along c, and the shear in the plane normal to the field. The crystal isn't polar, so an equal pressure on all sides gives no polarisation."]}, "run_times": {"this_property": ["r²SCAN DFPT Γ-point phonons, permittivity and Born charges with their ground state (12 atoms, 144 k-points, further k-points of its own for the field's response): 1.7 min on 16 vCPUs (AMD EPYC).", "r²SCAN single point with Berry-phase polarisation (12 atoms, 8×8×8 k-mesh): 30 s on 4 vCPUs (AMD EPYC).", "r²SCAN single point with Berry-phase polarisation, 4 runs (12 atoms, 8×8×8 k-mesh): 14 to 56 s each on 16 vCPUs, summing to 1.9 min.", "Together these used 59 vCPU-minutes."]}}